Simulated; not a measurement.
{"formula": "NbV3Se2S6", "space_group": "Pmm2", "property": "plasma frequency and Fermi velocity", "method": {"name": "r²SCAN+rVV10", "program": "The DFT code and BoltzTraP2 26.3.1", "known_error": "In our tests on 28 metals, its plasma frequencies missed the measured ones by 13% in the median and were mostly too high, most of all in the magnets Fe and FeSn, at 1.7 and 2.6 times the measured."}, "notes": ["BoltzTraP2 interpolated the bands from 411 irreducible k-points. The sums over the Fermi surface are at 300 K, without spin–orbit coupling. The plasma frequency is Drude's, unscreened. All electrons are taken to have one mean free path λ, which isn't calculated. Correlations that make electrons heavier are left out.", "These are the figures of the magnetic order that is given, and can change much with that order.", "The remaining notes are on the crystal's structure and ground state.", "r²SCAN+rVV10 can give a metal moments that are too large, or that the real one lacks, and can choose the wrong order."], "caution": "Some of these results are doubtful; see the notes after them.", "values": {"plasma_frequency_eV": 0.45, "rms_fermi_velocity_1e5_m_per_s": 1.18, "resistivity_times_mean_free_path_1e-16_ohm_m2": 327, "lowest_plasma_frequency_eV": 0.44, "highest_plasma_frequency_eV": 0.45, "resistivity_times_mean_free_path_along_best_axis_1e-16_ohm_m2": 289, "resistivity_times_mean_free_path_along_worst_axis_1e-16_ohm_m2": 416, "spin_polarisation_of_current_percent": 12}, "structure": {"cell": {"a": 3.264, "b": 12.424, "c": 5.642}, "sites": [["Nb", "1a", 0, 0, 0], ["V", "1b", 0, 0.5, 0.3429], ["V", "1c", 0.5, 0, 0.4992], ["V", "1d", 0.5, 0.5, 0.8271], ["Se", "2g", 0, 0.3723, 0.0021], ["S", "2g", 0, 0.1213, 0.3411], ["S", "2h", 0.5, 0.1247, 0.8239], ["S", "2h", 0.5, 0.3815, 0.5014]], "relaxed_in": "r²SCAN+rVV10", "starting_structure": "a calculated one, made by putting other elements into a structure from the Materials Project or the Crystallography Open Database and relaxing it with the learned potential PET-OMat"}, "ground_state": {"method": "r²SCAN+rVV10", "program": "dft", "energy_above_hull_meV_per_atom": 57, "magnetic_order": "ferrimagnetic", "kind_of_order_is_decided_in_this_method": false}, "notes_on_the_results": {"notes": ["The plasma frequency is 0.45 eV along a, 0.44 along b and 0.44 along c, with a root mean square of 0.45.", "The resistivity times λ is 289 × 10⁻¹⁶ Ω m² along a, 302 along c and 416 along b, with a harmonic mean of 327.", "The mean plasma frequency is 0.33 eV for the spin of the positive moments and 0.30 eV for the spin of the negative moments, which add in squares. In these sums the two spins have 0.09 and 0.02 states per eV and atom, with root-mean-square velocities of 0.98 and 1.80 × 10⁵ m/s. With one relaxation time, the current's spin polarisation is 12%, in favour of the spin of the positive moments.", "In this method it has few carriers, whose number rests on a slight overlap of the bands, so these figures are only rough.", "The remaining notes are on the crystal's structure and ground state.", "The magnetic order is undecided, since the lowest states are too close to rank with confidence.", "The ground state's bands, in r²SCAN+rVV10, touch or overlap only slightly, and that functional can close a real gap."]}, "run_times": {"this_property": ["r²SCAN+rVV10 single point with band energies, 5 runs (12 atoms, 384 k-points, spin-polarised): from 32 s (bands at 72 k-points) to 83 s (bands at 320 k-points) on 16 vCPUs (AMD EPYC), summing to 4.6 min.", "BoltzTraP2, band interpolation and Boltzmann transport, 3 runs (12 atoms, 8 bands): from 4 s (72 irreducible k-points) to 5 s (411 irreducible k-points) on 4 vCPUs (AMD EPYC), summing to 13 s.", "Together these used 74 vCPU-minutes."]}}